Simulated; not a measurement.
{"formula": "Sr8Pd2N", "space_group": "C2/m", "property": "Bader charges", "method": {"name": "r²SCAN+rVV10, with Bader's analysis of the density", "program": "our DFT code", "known_error": "In our tests on over 100 crystals, our DFT code's and VASP's mean charges of an element differed by 0.01 e in the median, and by about 0.3 e at most, in perchlorates, where our DFT code's match a calculation with all the electrons."}, "notes": ["Sites are numbered by element in the order of the structure's list, and are given only where an element's atoms differ by 0.05 e or more.", "A Bader charge is not an oxidation state: in a salt it's usually smaller, and in an alloy it also counts how the atoms share the space.", "Our own script averages the atoms' charges, and gives any maximum of the density on a bond between two like atoms of a non-metal or metalloid to those atoms."], "caution": "Some of these results are doubtful; see the notes after them.", "values": {"mean_charges_e": null}, "structure": {"cell": {"a": 23.515, "b": 4.043, "c": 8.577, "beta": 91.01}, "sites": [["Sr", "4i", 0.1103, 0, 0.9941], ["Sr", "4i", 0.1153, 0, 0.5035], ["Sr", "4i", 0.2497, 0, 0.2489], ["Sr", "4i", 0.4925, 0, 0.7953], ["Pd", "4i", 0.3539, 0, 0.7487], ["N", "2a", 0, 0, 0]], "relaxed_in": "r²SCAN+rVV10", "starting_structure": "a calculated one from the Alexandria database"}, "ground_state": {"method": "r²SCAN+rVV10", "program": "our DFT code", "energy_above_hull_meV_per_atom": 51, "magnetic_order": "ferromagnetic", "kind_of_order_is_decided_in_this_method": false}, "notes_on_the_results": {"notes": ["A run for this analysis departs from the ground state's: a moment differs by 0.54 μB. So one of the two isn't converged, or they are in different states. For that reason its figures, which follow, don't count as the crystal's values.", "Bader charges, in e, as each element's mean: Sr +0.82, Pd −2.24 and N −2.04.", "Where an element's atoms differ, their charges by site are: Sr1 +1.04, Sr2 +0.44, Sr3 +0.86 and Sr4 +0.92.", "The atoms' regions have mean volumes, in Å³, of: Sr 35.1, Pd 51.2 and N 24.0.", "The remaining notes are on the crystal's structure and ground state.", "The magnetic order is undecided, since no order with opposed spins was tried. DFT often gives a metal weak moments that the real one lacks, so this one's may not be real."]}, "run_times": {"this_property": ["Our DFT code, r²SCAN+rVV10 single point with Bader charges (11 atoms, 240 k-points, spin-polarised): 5.4 min on 16 vCPUs (Intel Xeon)."]}}